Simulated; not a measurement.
{"formula": "Ca2Pt3AgAl4", "space_group": "P-4m2", "property": "Bader charges", "method": {"name": "r²SCAN, with Bader's analysis of the density", "program": "our DFT code", "known_error": "In our tests on over 100 crystals, our DFT code's and VASP's mean charges of an element differed by 0.01 e in the median, and by about 0.3 e at most, in perchlorates, where our DFT code's match a calculation with all the electrons."}, "notes": ["Sites are numbered by element in the order of the structure's list, and are given only where an element's atoms differ by 0.05 e or more.", "A Bader charge is not an oxidation state: in a salt it's usually smaller, and in an alloy it also counts how the atoms share the space.", "Our own script averages the atoms' charges, and gives any maximum of the density on a bond between two like atoms of a non-metal or metalloid to those atoms.", "Electrons between the atoms, as in an electride, count as an atom's unless the density has a maximum there.", "The values leave out spin–orbit coupling."], "values": {"mean_charges_e": {"Ca": 1.45, "Pt": -2.94, "Ag": -1.07, "Al": 1.75}, "charges_of_unlike_sites_e": {"Pt1": -2.29, "Pt2": -3.27, "Al1": 1.84, "Al2": 1.83, "Al3": 1.67}, "mean_basin_volumes_Å3": {"Ca": 13.8, "Pt": 35.5, "Ag": 24.0, "Al": 8.2}}, "structure": {"cell": {"a": 4.296, "c": 10.341}, "sites": [["Ca", "2g", 0, 0.5, 0.2506], ["Pt", "1a", 0, 0, 0], ["Pt", "2g", 0, 0.5, 0.6302], ["Ag", "1b", 0.5, 0.5, 0], ["Al", "1c", 0.5, 0.5, 0.5], ["Al", "1d", 0, 0, 0.5], ["Al", "2g", 0, 0.5, 0.8686]], "relaxed_in": "r²SCAN", "starting_structure": "a calculated one from the Alexandria database"}, "ground_state": {"method": "r²SCAN", "program": "our DFT code", "energy_above_hull_meV_per_atom": 35, "magnetic_order": "none"}, "run_times": {"this_property": ["Our DFT code, r²SCAN single point with Bader charges (10 atoms, 486 k-points): 35 s on 4 vCPUs (AMD EPYC)."]}}